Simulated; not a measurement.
{"formula": "Ag2InAlTe4", "space_group": "I-4", "property": "point defect", "of": {"defect": "Al vacancy"}, "method": {"name": "HSE06 supercell at one k-point, with the atoms held where r²SCAN+rVV10 left them after a search in PBEsol, and corrected for its size", "program": "VASP 6.6.1, with our DFT code for the band gap and the permittivities, and pydefect 0.10.1 for the correction", "known_error": "This sort of defect wasn't checked systematically, but donors' levels deeper than 0.1 eV were 0.3 eV from measured ones on average, and anion vacancies' 0.5 eV; it binds localised holes less deeply than our study in r²SCAN, by up to 2 eV in the widest gaps."}, "notes": ["Charges from +3 to −3 were calculated, in a supercell of 48 atoms whose images lie 11.9 Å apart. There, at one mean-value k-point, away from Γ, VASP relaxed 30 defect structures with PBEsol, and then, with r²SCAN+rVV10, the best at each charge that the defect held. A relaxation stops, often at its first step in the second functional, once it is predicted to gain under 4 meV more in the first or 8 meV in the second, and that gain is counted. One that runs out of steps may have up to 50 meV left. The size correction (after Kumagai and Oba) uses a static permittivity of 10.6 to 10.9 by axis.", "At a charge of −1 or above, the vacancy's holes can bond the anions around it in many ways. So further starting structures brought those anions together, or moved one towards the empty site. The most promising new structures, if any, were also relaxed in r²SCAN+rVV10, and count where it finds them clearly lower. A still lower one isn't ruled out.", "The remaining notes are on the crystal's structure and ground state.", "r²SCAN+rVV10 puts Cu's and Ag's filled d levels too high, so such a compound's gap is typically 0.6 to 1.1 eV too narrow, and can close.", "With spin–orbit coupling a gap in r²SCAN+rVV10 is usually too narrow, so it needn't be nearer the real one than the gap without."], "caution": "Some of these results are doubtful; see the notes after them.", "values": {"host_band_gap_eV": 1.52, "stable_charges": [0, -1, -2, -3], "transition_levels": [{"charges": "0/-1", "above_valence_band_eV": 0.35, "below_conduction_band_eV": 1.17}, {"charges": "-1/-2", "above_valence_band_eV": 0.97, "below_conduction_band_eV": 0.55}, {"charges": "-2/-3", "above_valence_band_eV": 1.06, "below_conduction_band_eV": 0.46}]}, "structure": {"cell": {"a": 6.407, "c": 12.401}, "sites": [["Ag", "2a", 0, 0, 0], ["Ag", "2c", 0, 0.5, 0.25], ["In", "2b", 0, 0, 0.5], ["Al", "2d", 0, 0.5, 0.75], ["Te", "8g", 0.2374, 0.2584, 0.8693]], "relaxed_in": "r²SCAN+rVV10", "starting_structure": "a calculated one, made by putting other elements into a structure from the Materials Project or the Crystallography Open Database and relaxing it with the learned potential PET-OMat"}, "ground_state": {"method": "r²SCAN+rVV10", "program": "our DFT code", "energy_above_hull_meV_per_atom": 0, "magnetic_order": "none"}, "notes_on_the_results": {"notes": ["VASP then ran HSE06 on eight of the defect's structures and on the perfect cell, with the atoms held. Those are the states that were stable in r²SCAN or might become so, and the hybrid hasn't tested any other charge. The valence-band top is the perfect cell's highest level, moved by r²SCAN's step from its k-point to the true top, and the gap of 1.5 eV is HSE06's by our DFT code. These values leave out spin–orbit coupling, which narrows the ground state's gap by 0.18 eV.", "As the Fermi level rises through the gap, the defect's charge goes from 0 to −1, then −2, then −3. (0/−1) lies 0.35 eV above the valence-band top and 1.17 eV below the conduction-band bottom. (−1/−2) lies 0.97 eV above the valence-band top and 0.55 eV below the conduction-band bottom. (−2/−3) lies 1.06 eV above the valence-band top and 0.46 eV below the conduction-band bottom. No positive state was found to be stable in the gap (though the crossing (+2/0) lies only 0.02 eV inside the valence band).", "Counting from the valence-band top, the study from r²SCAN+rVV10's energies, in the same gap, has (0/−1) at 0.46 eV; (−1/−2) at 0.81 eV; (−2/−3) at 1.00 eV. That study's energy at a charge of −2 isn't plain r²SCAN's, whose self-interaction tends to spread a carrier. The trapped hole's energy is taken from its orbital, as calculated in the same structure without that carrier.", "At a charge of −3, its 4 nearest Te (at first 2.63 Å away) move about 0.25 Å inwards. At a charge of −2, with one unpaired electron and 47% of the atoms' spin on two Te, its 4 nearest Te (at first 2.63 Å away) move about 0.25 Å inwards. At a charge of −1, its 4 nearest Te (at first 2.63 Å away) move by 0.1 to 0.6 Å inwards, and two Te have formed a bond of 2.89 Å. At a charge of 0, with one unpaired electron and 53% of the atoms' spin on two Te, its 4 nearest Te (at first 2.63 Å away) move by 0.1 to 0.6 Å inwards, and two Te have formed a bond of 2.89 Å.", "With self-interaction taken out, the study in r²SCAN traps a hole 1.00 eV from the valence-band top, at a charge of −2. Methods can differ by half an eV or more on such a carrier, even on one structure.", "The charge −2 is stable by only 0.05 eV, which is within this method's error, so it may not be stable at all."]}, "run_times": {"this_property": ["Our DFT code, r²SCAN single point, 2 runs (8 atoms): 15 s (36 k-points) and 30 s (144 k-points) on 4 vCPUs (Intel Xeon).", "Our DFT code, r²SCAN single point with band energies, 3 runs (8 atoms): from 8 s (36 k-points, bands at 3 k-points) to 37 s (36 k-points, bands at 49 k-points) on 4 vCPUs, summing to 64 s.", "Our DFT code, HSE06 single point with band energies (8 atoms, 75 k-points, bands at 3 k-points): 99 s on 16 vCPUs (AMD EPYC).", "Our DFT code, r²SCAN DFPT Γ-point phonons, permittivity and Born charges with their ground state (8 atoms, 5×5×5 k-mesh, 7×7×7 k-mesh for the density and further k-points of its own for the field's response): 2.3 min on 16 vCPUs (AMD EPYC).", "pydefect, finite-size charge corrections, 47 runs: 2 to 4 s each on 4 vCPUs, summing to 2.1 min.", "Its runs, timed or not, include those on the perfect crystal, and the semilocal search for the defect's structures."]}}